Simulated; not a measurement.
{"formula": "ThO2", "space_group": "Fm-3m", "property": "the elastic constants, and the bulk, shear and Young's moduli, in a hybrid", "method": {"name": "small strains in a hybrid, starting from the crystal as relaxed in r²SCANh", "program": "dft", "run_in": "r²SCANh", "as_run": ["The DFT code strained the relaxed crystal in r²SCANh. Its stresses are corrected for a coarse k-mesh by runs of r²SCAN."], "in_general": "The crystal is strained slightly along each independent direction, in the hybrid that relaxed it and its own magnetic order. Each cell's atoms are relaxed on a coarse k-mesh, and r²SCAN's change of stress on a fine one corrects for that, except in a magnetic or correlated insulator, or where a strain nearly closes r²SCAN's gap. The moduli are Hill's means at 0 K. The DFT code relaxes the crystal and each strained cell's atoms, and gives the stresses. Our own scripts combine them and fit the constants."}, "notes": ["The DFT code strained the relaxed crystal in r²SCANh. Its stresses are corrected for a coarse k-mesh by runs of r²SCAN."], "structure": {"cell": {"a": 5.593}, "sites": [["Th", "4a", 0, 0, 0], ["O", "8c", 0.25, 0.25, 0.25]], "relaxed_in": "r²SCANh", "starting_structure": "a measured one from the Crystallography Open Database"}, "values": {"bulk_modulus_in_GPa": 205, "shear_modulus_in_GPa": 97, "Young's_modulus_in_GPa": 251}, "notes_on_the_results": {"notes": ["Elastic constants in GPa (atoms relaxed under strains of about 1%): C₁₁ = 381, C₁₂ = 116, C₄₄ = 78.3.", "A polycrystal, by Hill's mean: bulk modulus 205 GPa, shear modulus 96.8 GPa, Young's modulus 251 GPa, Poisson's ratio 0.30.", "Held at r²SCANh's lattice and not its own, and with its atoms relaxed, r²SCAN gives a bulk modulus of 204 GPa and a shear modulus of 95.1 GPa."]}, "run_times": {"this_calculation": ["r²SCAN relaxation in a fixed cell for the elastic constants, 3 runs (3 atoms, 432 k-points): from 3 s (1 step) to 6 s (3 steps) on 4 vCPUs, summing to 15 s.", "r²SCANh relaxation in a fixed cell for the elastic constants, 2 runs (3 atoms, 4×4×4 k-mesh, 1 step): 4 to 6 s each on 16 vCPUs (Intel Xeon).", "r²SCAN single point for the elastic constants, 4 runs (3 atoms): from 4 s (4×4×4 k-mesh) to 5 s (432 k-points) on 4 vCPUs (Intel Xeon), summing to 19 s.", "Together these used 4.9 vCPU-minutes."]}}